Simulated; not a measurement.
{"formula": "La2Pt2Au", "space_group": "P4/mbm", "property": "Mössbauer parameters", "of": {"nucleus": "197Au"}, "method": {"name": "r²SCAN", "program": "dft", "known_error": "Those of linear gold(I) were 11 to 38% too small, and those of square-planar gold(III) up to 1.9 mm/s off, most of all where the measured one is near zero."}, "notes": ["Spin–orbit coupling is left out, which can move the gradients at and beside Pt and Au. In our tests it moved some heavy elements' by next to nothing, and Bi's in Bi₂Se₃ by over half.", "The line was fitted to shifts from −1.47 to +2.45 mm/s, so one outside that range may be further off."], "structure": {"cell": {"a": 7.863, "c": 3.874}, "sites": [["La", "4g", 0.1747, 0.6747, 0], ["Pt", "4h", 0.3708, 0.8708, 0.5], ["Au", "2b", 0, 0, 0.5]], "relaxed_in": "r²SCAN", "starting_structure": "a calculated one from the Alexandria database"}, "values": {"sites": {"Au": {"isomer_shift_mm_per_s": null, "quadrupole_splitting_mm_per_s": 2.34, "Vzz_1e21_V_per_m2": 22.1, "asymmetry": 0, "Vzz_axis": "along c"}}}, "ground_state": {"method": "r²SCAN", "program": "dft", "energy_above_hull_meV_per_atom": 3, "magnetic_order": "none"}, "notes_on_the_results": {"notes": ["The parameters are for atoms at rest. Velocities are for the γ ray of 77.3 keV. The splitting has the sign of eQVzz, for the ground level's tabulated quadrupole moment Q of +547 mb (Stone, IAEA, INDC(NDS)-0833, 2021).", "At Au the isomer shift comes out as +4.07 mm/s.", "By Löwdin's projections in the DFT code, Au's d orbitals hold 9.70 electrons, and dxy + dx²−y² − (dxz + dyz)/2 − dz² is −0.02, with z along the axis of Vzz. These counts move charge from anions to cations, so they compare only between sites with like neighbours, and to about 0.03 electron. A positive imbalance makes Vzz more positive, but uneven p orbitals, which aren't counted, often outweigh it.", "The isomer shift is against a source in Pt, from the density at the nucleus by a straight line that is fitted to the measured shifts of 12 sites. It misses those by nearly a fifth of their range, so the shift isn't given as a value."]}, "run_times": {"this_property": ["r²SCAN single point with electric field gradients (10 atoms, 1,664 k-points): 1.9 min on 4 vCPUs (Intel Xeon).", "r²SCAN single point with electric field gradients on a coarser k-mesh as a check (10 atoms, 792 k-points): 33 s on 4 vCPUs (Intel Xeon).", "r²SCAN single point (10 atoms, 400 k-points): 33 s on 4 vCPUs (AMD EPYC).", "Together these used 12 vCPU-minutes."]}}